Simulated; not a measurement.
{"formula": "Zn5TeSe4", "space_group": "I-4m2", "property": "quasiparticle band gap", "method": {"name": "G₀W₀ from r²SCAN, without phonons or spin–orbit coupling, but for the values that name the coupling", "program": "dft", "known_error": "In our tests on 16 semiconductors with heavy atoms, none an oxide, G₀W₀ from r²SCAN missed the measured band gap by 0.2 eV on average without spin–orbit coupling, and by 0.13 with it."}, "notes": ["For the gap with spin–orbit coupling, each band edge is moved as the coupling moves it in r²SCAN.", "The DFT code gives the quasiparticle levels, and our own scripts extrapolate them in plane waves and k-points and interpolate them onto a denser mesh of k-points."], "structure": {"cell": {"a": 4.078, "c": 28.681}, "sites": [["Zn", "2a", 0, 0, 0], ["Zn", "4e", 0, 0, 0.1937], ["Zn", "4e", 0, 0, 0.4033], ["Te", "2c", 0, 0.5, 0.25], ["Se", "4f", 0, 0.5, 0.0483], ["Se", "4f", 0, 0.5, 0.6451]], "relaxed_in": "r²SCAN", "starting_structure": "a calculated one from the Materials Project"}, "values": {"band_gap_eV": 2.36, "gap_type": "direct", "valence_top_at": "Γ", "conduction_bottom_at": "Γ", "least_direct_gap_eV": 2.36, "numerical_error_eV": 0.06, "quasiparticle_weight_at_valence_top": 0.78, "quasiparticle_weight_at_conduction_bottom": 0.81, "gap_between_the_same_states_in_r²SCAN_eV": 1.58, "gap_between_the_same_states_with_bare_exchange_eV": 7.7, "band_gap_with_spin_orbit_eV": 2.16, "least_direct_gap_with_spin_orbit_eV": 2.16}, "ground_state": {"method": "r²SCAN", "program": "dft", "energy_above_hull_meV_per_atom": 15, "band_gap_eV": 1.58, "band_gap_with_spin_orbit_eV": 1.37, "magnetic_order": "none"}, "notes_on_the_results": {"notes": ["On 49 k-points, with the screening and the empty bands cut off at 100 eV, G₀W₀'s gap is an unconverged 2.38 eV. Extrapolating the mesh, from 25 and 49 points, changes that by +0.04 eV. Extrapolating the basis, by runs with harder PAW files and cutoffs of up to 260 eV on a coarser mesh, and by a remainder that is fitted to higher cutoffs in small cells, changes it by −0.06 eV. The numerical error is about ±0.06 eV, mostly from the basis."]}, "run_times": {"this_property": ["G₀W₀@r²SCAN quasiparticle energies with their ground state, 4 runs (10 atoms): from 19 s (2×2×2 k-mesh, 611 bands, 100 eV screening cutoff) to 67 s (2×2×2 k-mesh, 1,238 bands, 165 eV screening cutoff) on 4 vCPUs (AMD EPYC), summing to 3.0 min.", "G₀W₀@r²SCAN quasiparticle energies with their ground state, 2 runs (10 atoms): 39 s (49 k-points, 611 bands, 100 eV screening cutoff) and 74 s (2×2×2 k-mesh, 2,360 bands, 260 eV screening cutoff) on 16 vCPUs (AMD EPYC).", "r²SCAN single point with band energies (10 atoms, 49 k-points, bands at 9 k-points): 12 s on 4 vCPUs (AMD EPYC).", "r²SCAN+SOC single point with band energies (10 atoms, 49 k-points, with a search for the band edges over many further k-points): 21 s on 16 vCPUs (AMD EPYC).", "Together these used 48 vCPU-minutes."]}}